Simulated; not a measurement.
{"formula": "Na3PdO4", "space_group": "P2/c", "property": "Bader charges", "method": {"name": "r²SCAN, with Bader's analysis of the density", "program": "our DFT code", "known_error": "In our tests on over 100 crystals, our DFT code's and VASP's mean charges of an element differed by 0.01 e in the median, and by about 0.3 e at most, in perchlorates, where our DFT code's match a calculation with all the electrons."}, "notes": ["Sites are numbered by element in the order of the structure's list, and are given only where an element's atoms differ by 0.05 e or more.", "A Bader charge is not an oxidation state: in a salt it's usually smaller, and in an alloy it also counts how the atoms share the space.", "Our own script averages the atoms' charges, and gives any maximum of the density on a bond between two like atoms of a non-metal or metalloid to those atoms.", "Electrons between the atoms, as in an electride, count as an atom's unless the density has a maximum there.", "The remaining notes are on the crystal's structure and ground state.", "Without a U, r²SCAN can turn an insulating oxide or halide with moments into a metal.", "r²SCAN can give a metal moments that are too large, or that the real one lacks, and can choose the wrong order."], "values": {"mean_charges_e": {"Na": 0.86, "Pd": 1.54, "O": -1.03}, "charges_of_unlike_sites_e": {"O1": -1.06, "O2": -1.0}, "mean_basin_volumes_Å3": {"Na": 7.8, "Pd": 11.0, "O": 14.5}}, "structure": {"cell": {"a": 5.657, "b": 6.414, "c": 5.389, "beta": 109.57}, "sites": [["Na", "2e", 0, 0.119, 0.25], ["Na", "2e", 0, 0.6194, 0.25], ["Na", "2f", 0.5, 0.3817, 0.25], ["Pd", "2f", 0.5, 0.8772, 0.25], ["O", "4g", 0.2758, 0.3343, 0.5343], ["O", "4g", 0.2993, 0.1044, 0.9974]], "relaxed_in": "r²SCAN", "starting_structure": "a calculated one from the Alexandria database"}, "ground_state": {"method": "r²SCAN", "program": "our DFT code", "energy_above_hull_meV_per_atom": 73, "magnetic_order": "ferromagnetic"}, "run_times": {"this_property": ["Our DFT code, r²SCAN single point with Bader charges (16 atoms, 480 k-points, spin-polarised): 40 s on 16 vCPUs (Intel Xeon)."]}}